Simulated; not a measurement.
{"formula": "CoMn3O8", "space_group": "P6_3mc", "property": "lattice thermal conductivity", "of": {"temperature_K": 600}, "method": {"name": "the phonons' Boltzmann equation with three-phonon, four-phonon and isotope scattering but none by spins, and wave-like tunnelling between branches, on forces from r²SCAN+U", "program": "The DFT code, phono3py 4.13 and FourPhonon 1.3, with our own scripts for the force constants", "known_error": "In our test of r²SCAN near 300 K on 44 crystals that are bonded in three dimensions, it lay typically 13% above single crystals' measured values and 50% above polycrystals', and one in ten was off by a factor of 2. None of those was a metal or a magnet, or held hydrogen."}, "notes": ["The conductivity is a mean over directions, for the perfect lattice as it is at 0 K, whether or not that survives to this temperature.", "The force constants were fitted to the forces in 56 randomly displaced supercells, with Born charges found by perturbation theory with PBEsol+U, on the crystal as relaxed in that, with a U of 3.32 eV on Co and 3.9 eV on Mn.", "The forces are those of the ferrimagnetic state that was calculated, at 0 K. Heat that the spins carry is left out, and so is their scattering of phonons. That scattering would lower the lattice's part, above all where the spins are disordered. In our test at 300 K, MnF₂, MnO and MnTe, and NiO and Fe₂O₃ with a U, came out at 0.7 to 1.4 times their measured conductivities, but Cr₂O₃ at 3.4 times.", "The strongest bonds set the cubic forces' share, which says little of a loosely held atom.", "The carriers' medians are weighted by the heat that each mode carries, and that of the free path needn't be the product of the other two. These medians follow whichever modes still carry the heat, so more scattering can raise them.", "Branches are counted from the lowest at each wavevector.", "The phonons' mesh has 245 wavevectors, and a listed mode's share of the heat is that of all its equivalent wavevectors together. The modes nearest Γ also stand for the longer waves that the mesh misses, so their shares, and those of the lowest frequencies, depend on the mesh.", "Tunnelling between branches is in the conductivity, and is left out of the shares of the heat and of the medians.", "The crystal is taken as perfectly ordered, and any mixing of its elements on one kind of site, as in a solid solution, would usually lower the conductivity, and greatly if their masses differ widely.", "An element's sites are numbered in the order in which the structure lists them.", "The heat capacity and the diffusivity too are the vibrations' alone.", "Wavevectors q are in the reciprocal axes of the conventional cell.", "The remaining notes are on the crystal's structure and ground state.", "In our tests on oxides, the gap in r²SCAN with a U missed measured ones by 0.5 eV on average, and was about as often too wide as too narrow.", "r²SCAN+U can choose the wrong magnetic order, or give one to a crystal that really has none."], "caution": "The crystal's structure or ground state is in some doubt; see the notes after the results.", "values": {"conductivity_W_per_m_K": 13, "conductivity_by_axis_W_per_m_K": {"a": 14, "b": 14, "c": 12}, "isotopically_pure_conductivity_W_per_m_K": 13, "conductivity_in_100_nm_grains_W_per_m_K": 8.5, "conductivity_by_axis_within_one_100_nm_grain_W_per_m_K": {"a": 8.8, "b": 8.8, "c": 7.8}, "frequency_below_which_heat_is_carried_in_100_nm_grains_cm-1": {"50%": 118, "90%": 263}, "percent_of_heat_by_the_lowest_three_branches_in_100_nm_grains": 62, "lattice_thermal_diffusivity_mm2_per_s": 3.4, "isochoric_heat_capacity_MJ_per_m3_K": 3.79, "heat_carriers": {"median_free_path_nm": 42, "median_speed_km_per_s": 4.1, "median_lifetime_ps": 10, "percent_of_heat_capacity_that_carries_half_the_heat": 0.98}, "frequency_below_which_heat_is_carried_cm-1": {"50%": 91, "90%": 216}, "percent_of_heat_by_frequency_cm-1": {"0 to 50": 10, "50 to 100": 42, "100 to 150": 28, "150 to 200": 8, "200 to 250": 3, "250 to 300": 2, "300 to 350": 2, "over 350": 4}, "percent_of_heat_by_branch": {"1": 24, "2": 22, "3": 26, "4": 6, "5": 8, "6": 2, "7 to 72": 12}, "modes_that_carry_the_most_heat": [{"branch": 3, "at": "q = (1/7, 0, 0)", "equivalent_wavevectors": 6, "frequency_cm-1": 76, "speed_km_per_s": 7.6, "lifetime_ps": 20, "percent_of_heat": 7.8}, {"branch": 3, "at": "q = (1/7, 0, 1/5)", "equivalent_wavevectors": 12, "frequency_cm-1": 92, "speed_km_per_s": 7.2, "lifetime_ps": 11, "percent_of_heat": 6.2}, {"branch": 1, "at": "q = (1/7, 0, 1/5)", "equivalent_wavevectors": 12, "frequency_cm-1": 51, "speed_km_per_s": 4.0, "lifetime_ps": 31, "percent_of_heat": 5.2}, {"branch": 2, "at": "q = (1/7, 0, 1/5)", "equivalent_wavevectors": 12, "frequency_cm-1": 55, "speed_km_per_s": 4.4, "lifetime_ps": 20, "percent_of_heat": 4.0}, {"branch": 2, "at": "q = (1/7, 0, 0)", "equivalent_wavevectors": 6, "frequency_cm-1": 44, "speed_km_per_s": 4.4, "lifetime_ps": 31, "percent_of_heat": 4.0}, {"branch": 1, "at": "q = (1/7, 0, 0)", "equivalent_wavevectors": 6, "frequency_cm-1": 39, "speed_km_per_s": 4.1, "lifetime_ps": 30, "percent_of_heat": 3.4}, {"branch": 3, "at": "q = (0, 0, 1/5)", "equivalent_wavevectors": 2, "frequency_cm-1": 53, "speed_km_per_s": 6.7, "lifetime_ps": 28, "percent_of_heat": 2.3}, {"branch": 1, "at": "q = (1/7, 0, 2/5)", "equivalent_wavevectors": 12, "frequency_cm-1": 77, "speed_km_per_s": 4.2, "lifetime_ps": 16, "percent_of_heat": 2.3}], "heat_capacity_weighted_anharmonic_linewidth_percent_of_frequency": 1.2, "cubic_forces_at_classical_thermal_displacements_percent_of_harmonic": 17, "four_phonon_percent_of_heat_carrying_phonons_scattering": 4, "tunnelling_percent_of_conductivity": 4}, "structure": {"cell": {"a": 5.66, "c": 8.519}, "sites": [["Co", "2b", "1/3", "2/3", 0], ["Mn", "6c", 0.1676, 0.8324, 0.2766], ["O", "2a", 0, 0, 0.1683], ["O", "2b", "1/3", "2/3", 0.3886], ["O", "6c", 0.169, 0.831, 0.8862], ["O", "6c", 0.4781, 0.5219, 0.1435]], "relaxed_in": "r²SCAN+U (U = 2.3 eV on Co and 1.7 eV on Mn)", "starting_structure": "a calculated one from the Materials Project"}, "ground_state": {"method": "r²SCAN+U", "program": "dft", "energy_above_hull_meV_per_atom": 92, "magnetic_order": "ferrimagnetic"}, "notes_on_the_results": {"notes": ["The conductivity would be 4% higher without four-phonon scattering, and unchanged in the relaxation-time approximation.", "Our own correction for the longest sound waves, which phono3py's mesh samples poorly, gives 15% of the conductivity.", "The grains' walls are taken to scatter every phonon. The conductivity in grains includes 0.57 W/(m K) of tunnelling, which was calculated again with the walls' scattering added to the modes' widths. The values by axis within one grain include tunnelling.", "Tunnelling isn't calculated again for the mean values without four-phonon scattering and with one isotope of each element, but is held at 0.56 W/(m K).", "By the fitted force constants, the lowest optical mode at Γ is 127 cm⁻¹, moving the atoms mostly perpendicular to c, with 63% of its kinetic energy on Mn and 36% on O (15% on O3); and the lowest mode of the waves that double the cell, at A, is 79 cm⁻¹, moving the atoms mostly perpendicular to c, with 51% of its kinetic energy on Mn, 36% on O (14% on O3 and 12% on O4) and 13% on Co. A mode can be low because its atoms are heavy, so these shares needn't show which atom is held most loosely.", "A separate calculation of its harmonic spectrum, by frozen waves, found no imaginary mode at its own wavevectors.", "The remaining notes are on the crystal's structure and ground state.", "The gap depends on the magnetic order: on the k-points of the final runs in r²SCAN+U, an order with opposed spins at +2.1 meV per Co or Mn atom has a gap about 0.4 eV wider than the given order's."]}, "run_times": {"this_property": ["Drawing of randomly displaced supercells: 2 s on 4 vCPUs (AMD EPYC).", "r²SCAN+U single point, 62 runs (spin-polarised): from 38 s (72 atoms, 12 k-points) to 4.7 min (96 atoms, 2×2×2 k-mesh) on 16 vCPUs, summing to 2.1 h.", "PBEsol+U single point, 11 runs (24 atoms, spin-polarised): from 16 s (48 k-points, light settings) to 91 s (48 k-points) on 4 vCPUs (Intel Xeon), summing to 8.8 min.", "PBEsol+U search for the lowest filling of the orbitals, 2 runs (24 atoms, 18 k-points, spin-polarised, light settings): 24 s to 2.0 min each on 4 vCPUs (Intel Xeon).", "PBEsol+U relaxation (24 atoms, 100 k-points, spin-polarised, 5 steps): 17 s on 16 vCPUs (Intel Xeon).", "PBEsol+U single point with band energies, 3 runs (24 atoms, 245 k-points, spin-polarised): from 19 s (bands at 76 k-points) to 33 s (bands at 44 k-points) on 16 vCPUs, summing to 75 s.", "PBEsol+U DFPT permittivity and Born charges with their ground state (24 atoms, 245 k-points, further k-points of its own for the field's response, spin-polarised): 2.3 min on 16 vCPUs (Intel Xeon).", "phono3py and FourPhonon, phonon Boltzmann transport with three-phonon scattering and randomly sampled four-phonon processes, after a fit of force constants to given forces (24 atoms, 245 three-phonon q-points): 7.1 min on 16 vCPUs (AMD EPYC).", "Together these used 38 vCPU-hours."]}}